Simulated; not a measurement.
{"formula": "EuGd2BeO5", "space_group": "P2_1/c", "property": "refractive index and optical absorption", "method": {"name": "r²SCAN by independent particles, moved to HSE06's gap, without excitons, local fields, phonons or spin–orbit coupling", "program": "dft", "known_error": "We have no test on magnets, and in our tests on 54 other crystals with direct gaps over 1.2 eV, it missed the refractive index measured below the gap by 3% on average."}, "notes": ["The onsets share the error of HSE06's gap. In our tests on three rock-salt chalcogenides of divalent europium, HSE06's gap was 1 to 1.5 eV narrower than the measured one, and we have no test on its other compounds.", "The remaining notes are on the crystal's structure and ground state.", "r²SCAN can make the volume of a compound of divalent Eu 5% too small.", "r²SCAN puts europium's filled 4f states too high, so the real gap may be much wider than r²SCAN's.", "r²SCAN can choose the wrong magnetic order, or give one to a crystal that really has none."], "caution": "Some of these results are doubtful; see the notes after them.", "values": {"refractive_index_at_long_wavelengths": 2.09, "electronic_permittivity": 4.37, "refractive_index_at_589_nm": 2.18, "refractive_index_at_589_nm_by_polarisation": {"along b": 2.16, "along c": 2.16, "along a": 2.23}, "birefringence_at_long_wavelengths": 0.054, "birefringence_at_589_nm": 0.073, "abbe_number": 9.9, "onset_of_direct_absorption_at_1_per_μm_eV": 2.8, "onset_above_band_gap_eV": 0.12, "onset_of_direct_absorption_at_10_per_μm_eV": 2.98, "direct_absorption_at_589_nm_per_μm": 0, "efficiency_of_an_ideal_solar_cell_0.5_μm_thick_by_direct_absorption_percent": 6.9}, "structure": {"cell": {"a": 7.126, "b": 6.475, "c": 9.395, "beta": 90.44}, "sites": [["Eu", "4e", 0.0203, 0.0821, 0.3277], ["Gd", "4e", 0.2507, 0.5953, 0.4775], ["Gd", "4e", 0.4774, 0.083, 0.3236], ["Be", "4e", 0.2549, 0.1926, 0.5996], ["O", "4e", 0.0592, 0.1938, 0.0657], ["O", "4e", 0.269, 0.1325, 0.7747], ["O", "4e", 0.2745, 0.6658, 0.7208], ["O", "4e", 0.2707, 0.522, 0.0092], ["O", "4e", 0.4431, 0.181, 0.0687]], "relaxed_in": "r²SCAN", "starting_structure": "a measured one from the Crystallography Open Database"}, "ground_state": {"method": "r²SCAN", "program": "dft", "energy_above_hull_meV_per_atom": 0, "magnetic_order": "ferrimagnetic", "kind_of_order_is_decided_in_this_method": false}, "notes_on_the_results": {"notes": ["Every transition is moved up by 1.85 eV, which makes the least direct gap 2.75 eV, as in HSE06. The band gap in HSE06 is 2.68 eV, and without a phonon or the flip of a spin nothing is absorbed between the two.", "The transition across r²SCAN's least direct gap, at Γ, is weak: its Kane energy 2|p|²/m is 0.02 eV, as a mean over polarisations. That is summed over the 2 transitions within about 0.03 eV of the lowest. No transition at that point up to 3.0 eV higher has a mean Kane energy of 1 eV.", "Some polarisation reaches 1 per μm at 2.78 eV, and at 2.88 eV all of them do, a spread of 0.10 eV. The first polarisation lies at 12° from c and the last at 10° from a, 88° apart.", "Up to 10 eV, the mean ε₂, smoothed by 0.1 eV, has peaks of 2.5 at 3.2 eV, 0.86 at 4.7 eV and 0.59 at 5.4 eV.", "Sunlight (AM1.5G) offers 4.2 mA/cm² above the band gap of 2.68 eV, of which a film 500 nm thick on a mirror, with no reflection at its front, absorbs 3.1 by direct transitions. With only the radiative loss of a perfect absorber with that gap, a film's efficiency would be 6.9%. That is as uncertain as the absorption near the edge.", "The shift exceeds the gap that it corrects, so the strength of the absorption near the edge is uncertain. Where that absorption is strong, the index is uncertain too, even at long wavelengths. In a magnet one shift for all transitions is crude, and those within an ion's own shell, which colour many such crystals, are missing. r²SCAN misplaces the f levels of Eu and Gd, so the transitions from or to them are unreliable.", "The remaining notes are on the crystal's structure and ground state.", "The magnetic order is undecided, since the lowest states are too close to rank with confidence."]}, "run_times": {"this_property": ["HSE06 single point with band energies (36 atoms, 18 k-points, bands at 6 k-points, spin-polarised): 92 s on 16 vCPUs (AMD EPYC).", "r²SCAN single point with independent-particle optics (36 atoms, 96 k-points, 48-point k-mesh for the optics, 426 bands, k·p interpolation between the k-points, spin-polarised): 5.6 min on 16 vCPUs (Intel Xeon).", "r²SCAN single point with independent-particle optics (36 atoms, 96 k-points, 1 k-point for the optics, 189 empty bands, spin-polarised): 3.6 min on 16 vCPUs (AMD EPYC).", "Together these used 2.9 vCPU-hours."]}}